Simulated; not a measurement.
{"formula": "SnCl2", "space_group": "Pnma", "property": "spin–orbit splittings at the band edges", "method": {"name": "r²SCAN with spin–orbit coupling", "program": "dft", "known_error": "In our tests on 11 semiconductors with no atom heavier than tellurium, r²SCAN's split-off energies were typically 5% under the measured ones (in Carrier and Wei, arXiv:cond-mat/0403409), while its gaps are usually too narrow, and its spin splittings have had only one test against measurement (Sakano et al., arXiv:1205.3005)."}, "notes": ["The bands, and so the gap, were made self-consistent with spin–orbit coupling, with no atom moved.", "The crystal has an inversion, which with time reversal keeps every level twofold, so no band's spins are split.", "Coordinates of k are in the reciprocal axes of the conventional cell.", "The remaining notes are on the crystal's structure and ground state.", "The gap of a halide in r²SCAN+rVV10 is typically 25 to 35% too narrow, by our tests."], "structure": {"cell": {"a": 7.827, "b": 4.316, "c": 9.304}, "sites": [["Sn", "4c", 0.2305, 0.25, 0.0708], ["Cl", "4c", 0.0226, 0.25, 0.8479], ["Cl", "4c", 0.143, 0.25, 0.4223]], "relaxed_in": "r²SCAN+rVV10", "starting_structure": "a measured one from the Crystallography Open Database"}, "values": {"r²SCAN_gap_without_the_coupling_eV": 3.41, "r²SCAN_gap_with_the_coupling_eV": 3.35, "valence_top_at": "near k = (0, 0.33, 0)", "conduction_bottom_at": "near k = (0.42, 0, 0.42)", "valence_spin_splitting_meV": 0, "valence_spin_splitting_coefficient_α_eV_Å": 0, "conduction_spin_splitting_meV": 0, "conduction_spin_splitting_coefficient_α_eV_Å": 0}, "measured": ["Measured: band gap 3.9 eV."], "ground_state": {"method": "r²SCAN+rVV10", "program": "dft", "energy_above_hull_meV_per_atom": 0, "magnetic_order": "none"}, "notes_on_the_results": {"notes": ["Without the coupling, neither edge is a threefold level that lies clear of the other bands, so no split-off energy is given."]}, "run_times": {"this_property": ["r²SCAN single point, 2 runs (12 atoms): 4 s (36 k-points) and 7 s (126 k-points) on 4 vCPUs (AMD EPYC).", "r²SCAN single point with band energies (12 atoms, 36 k-points, bands at 69 k-points): 5 s on 16 vCPUs (AMD EPYC).", "r²SCAN single point with band energies, 4 runs (12 atoms, 36 k-points): from 5 s (bands at 10 k-points) to 8 s (bands at 32 k-points) on 4 vCPUs (AMD EPYC), summing to 25 s.", "r²SCAN+SOC single point with band energies (12 atoms, 36 k-points, with a search for the band edges over many further k-points): 11 s on 16 vCPUs (AMD EPYC).", "Together these used 6.7 vCPU-minutes."]}}